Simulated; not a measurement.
{"formula": "Bi2InCrO6", "space_group": "P2_1/c", "property": "band gap", "method": {"name": "HSE06, without phonons or spin–orbit coupling, but for the values that name the coupling", "program": "dft", "known_error": "In our tests on 44 magnetic insulators of 3d metals, HSE06 missed the measured gap, mostly an edge of absorption, by 0.7 eV on average, and was usually too wide."}, "notes": ["Excitations within a partly filled d shell can absorb light far below this gap.", "That is with the moments along c, and is only an estimate, since a magnet's band edges may be other states in the two methods.", "The remaining notes are on the crystal's structure and ground state.", "r²SCAN+U can choose the wrong magnetic order, or give one to a crystal that really has none."], "caution": "The crystal's structure or ground state is in some doubt; see the notes after the results.", "structure": {"cell": {"a": 5.473, "b": 5.841, "c": 9.632, "beta": 124.46}, "sites": [["Bi", "4e", 0.2348, 0.0469, 0.7448], ["In", "2a", 0, 0, 0], ["Cr", "2d", 0.5, 0, 0.5], ["O", "4e", 0.1452, 0.1785, 0.4554], ["O", "4e", 0.2692, 0.7047, 0.4443], ["O", "4e", 0.3722, 0.0371, 0.2605]], "relaxed_in": "r²SCAN+U (U = 1 eV on Cr)", "starting_structure": "a calculated one from the Alexandria database"}, "values": {"band_gap_eV": 2.81, "gap_type": "direct", "valence_top_at": "Γ", "conduction_bottom_at": "Γ", "least_direct_gap_eV": 2.81, "band_gap_with_spin_orbit_eV": 2.61, "sizes_of_the_largest_moments_within_atomic_spheres_μB": {"Cr": 2.48}}, "ground_state": {"method": "r²SCAN+U", "program": "dft", "energy_above_hull_meV_per_atom": 45, "band_gap_eV": 1.89, "band_gap_with_spin_orbit_eV": 1.69, "magnetic_order": "ferromagnetic", "kind_of_order_is_decided_in_this_method": false}, "notes_on_the_results": {"notes": ["Both edges belong to the majority spin.", "The gap with spin–orbit coupling is HSE06's, less the 0.20 eV that the coupling takes from the gap in r²SCAN+U on this structure.", "The remaining notes are on the crystal's structure and ground state.", "The magnetic order is undecided, since the lowest states are too close to rank with confidence.", "The gap depends on the order: in r²SCAN+U and on the same k-points, another state, with opposed spins and no net moment, has a gap that is 0.30 eV wider."]}, "run_times": {"this_property": ["HSE06 single point with band energies (20 atoms, 36 k-points, bands at 8 k-points, spin-polarised): 67 s on 16 vCPUs (AMD EPYC)."]}}